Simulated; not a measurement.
{"formula": "Rb2WO4", "space_group": "C2/m", "property": "infrared spectrum", "method": {"name": "r²SCAN, from the harmonic vibrations at Γ and the Born charges", "program": "dft", "known_error": "In our tests of r²SCAN on 200 measured infrared and Raman lines of 41 crystals, half of the frequencies were within 1.6% and nine in ten within 7%, soft ones worst, but no intensity was compared with a measurement."}, "notes": ["By symmetry, the optical modes are 13Ag + 8Bg, seen in Raman spectra alone; and 7Au + 11Bu, seen in infrared spectra alone.", "Only a few kinds of bond are examined in naming a mode's motion, so it may also stretch others.", "The lines are at their harmonic, transverse frequencies. Stability away from Γ wasn't calculated. Intensities are areas, averaged over directions and for a mole of the formula as it's written. A relative one has the largest as 100, and is null where symmetry forbids the line. Brackets give the direction of the field that is absorbed. Only the main shares of the kinetic energy are given.", "The values leave out spin–orbit coupling.", "The remaining notes are on the crystal's structure and ground state.", "In a wide-gap oxide of Ti, V, Nb, Ta, Mo or W, the gap in r²SCAN is typically 0 to 15% below the measured edge of absorption, by our tests."], "caution": "Some of these results are doubtful; see the notes after them.", "structure": {"cell": {"a": 12.874, "b": 6.27, "c": 7.874, "beta": 115.82}, "sites": [["Rb", "4i", 0.0104, 0, 0.2368], ["Rb", "4i", 0.3444, 0, 0.2553], ["W", "4i", 0.3257, 0, 0.7774], ["O", "4i", 0.1746, 0, 0.6258], ["O", "4i", 0.4097, 0, 0.6472], ["O", "8j", 0.1421, 0.2681, 0.0782]], "relaxed_in": "r²SCAN", "starting_structure": "a measured one from the Crystallography Open Database"}, "values": {"infrared_active_lines": 18, "strongest_line_cm-1": 830, "its_intensity_km_per_mol": 647, "total_intensity_km_per_mol": 2291, "highest_polar_longitudinal_frequency_cm-1": 937, "lines": [{"frequency_cm-1": 38, "symmetry": "Bg", "relative_intensity": null, "raman_active": true, "kinetic_energy": "Rb 56%, W 29%, O 16%"}, {"frequency_cm-1": 40, "symmetry": "Ag", "relative_intensity": null, "raman_active": true, "kinetic_energy": "W 42%, Rb 39%, O 18%"}, {"frequency_cm-1": 51, "symmetry": "Ag", "relative_intensity": null, "raman_active": true, "kinetic_energy": "W 56%, Rb 29%, O 15%", "motion": "shifts WO₄ groups"}, {"frequency_cm-1": 57, "symmetry": "Au (∥ b)", "relative_intensity": 5, "raman_active": false, "kinetic_energy": "O 46%, Rb 40%"}, {"frequency_cm-1": 64, "symmetry": "Bg", "relative_intensity": null, "raman_active": true, "kinetic_energy": "Rb 57%, O 23%, W 19%"}, {"frequency_cm-1": 70, "symmetry": "Bg", "relative_intensity": null, "raman_active": true, "kinetic_energy": "O 41%, Rb 35%, W 24%"}, {"frequency_cm-1": 70, "symmetry": "Bu (⊥ b)", "relative_intensity": 0, "raman_active": false, "kinetic_energy": "Rb 91%"}, {"frequency_cm-1": 72, "symmetry": "Ag", "relative_intensity": null, "raman_active": true, "kinetic_energy": "Rb 80%"}, {"frequency_cm-1": 73, "symmetry": "Au (∥ b)", "relative_intensity": 0, "raman_active": false, "kinetic_energy": "Rb 79%, O 20%"}, {"frequency_cm-1": 91, "symmetry": "Bu (⊥ b)", "relative_intensity": 3, "raman_active": false, "kinetic_energy": "Rb 88%"}, {"frequency_cm-1": 92, "symmetry": "Ag", "relative_intensity": null, "raman_active": true, "kinetic_energy": "Rb 80%"}, {"frequency_cm-1": 100, "symmetry": "Bu (⊥ b)", "relative_intensity": 7, "raman_active": false, "kinetic_energy": "Rb 64%, W 29%"}, {"frequency_cm-1": 100, "symmetry": "Bg", "relative_intensity": null, "raman_active": true, "kinetic_energy": "O 71%, Rb 29%", "motion": "turns WO₄ groups"}, {"frequency_cm-1": 104, "symmetry": "Ag", "relative_intensity": null, "raman_active": true, "kinetic_energy": "Rb 75%, W 18%"}, {"frequency_cm-1": 107, "symmetry": "Bu (⊥ b)", "relative_intensity": 8, "raman_active": false, "kinetic_energy": "Rb 68%, W 23%"}, {"frequency_cm-1": 108, "symmetry": "Au (∥ b)", "relative_intensity": 5, "raman_active": false, "kinetic_energy": "O 63%, Rb 26%", "motion": "turns WO₄ groups"}, {"frequency_cm-1": 113, "symmetry": "Ag", "relative_intensity": null, "raman_active": true, "kinetic_energy": "Rb 81%"}, {"frequency_cm-1": 115, "symmetry": "Bg", "relative_intensity": null, "raman_active": true, "kinetic_energy": "O 75%, Rb 23%", "motion": "turns WO₄ groups"}, {"frequency_cm-1": 142, "symmetry": "Bu (⊥ b)", "relative_intensity": 0, "raman_active": false, "kinetic_energy": "O 93%", "motion": "turns WO₄ groups"}, {"frequency_cm-1": 145, "symmetry": "Au (∥ b)", "relative_intensity": 0, "raman_active": false, "kinetic_energy": "O 84%", "motion": "turns WO₄ groups"}, {"frequency_cm-1": 146, "symmetry": "Ag", "relative_intensity": null, "raman_active": true, "kinetic_energy": "O 80%", "motion": "turns WO₄ groups"}, {"frequency_cm-1": 294, "symmetry": "Au (∥ b)", "relative_intensity": 7, "raman_active": false, "kinetic_energy": "O 84%, W 16%", "motion": "bends WO₄ groups"}, {"frequency_cm-1": 305, "symmetry": "Bu (⊥ b)", "relative_intensity": 13, "raman_active": false, "kinetic_energy": "O 89%", "motion": "bends WO₄ groups"}, {"frequency_cm-1": 313, "symmetry": "Bg", "relative_intensity": null, "raman_active": true, "kinetic_energy": "O 88%", "motion": "bends WO₄ groups"}, {"frequency_cm-1": 315, "symmetry": "Bu (⊥ b)", "relative_intensity": 10, "raman_active": false, "kinetic_energy": "O 86%", "motion": "bends WO₄ groups"}, {"frequency_cm-1": 322, "symmetry": "Bg", "relative_intensity": null, "raman_active": true, "kinetic_energy": "O 98%", "motion": "bends WO₄ groups"}, {"frequency_cm-1": 325, "symmetry": "Ag", "relative_intensity": null, "raman_active": true, "kinetic_energy": "O 98%", "motion": "bends WO₄ groups"}, {"frequency_cm-1": 325, "symmetry": "Ag", "relative_intensity": null, "raman_active": true, "kinetic_energy": "O 91%", "motion": "bends WO₄ groups"}, {"frequency_cm-1": 332, "symmetry": "Au (∥ b)", "relative_intensity": 1, "raman_active": false, "kinetic_energy": "O 99%", "motion": "bends WO₄ groups"}, {"frequency_cm-1": 351, "symmetry": "Ag", "relative_intensity": null, "raman_active": true, "kinetic_energy": "O 91%", "motion": "bends WO₄ groups"}, {"frequency_cm-1": 351, "symmetry": "Bu (⊥ b)", "relative_intensity": 0, "raman_active": false, "kinetic_energy": "O 100%", "motion": "bends WO₄ groups"}, {"frequency_cm-1": 825, "symmetry": "Ag", "relative_intensity": null, "raman_active": true, "kinetic_energy": "O 88%", "motion": "stretches W–O antisymmetrically"}, {"frequency_cm-1": 828, "symmetry": "Bu (⊥ b)", "relative_intensity": 96, "raman_active": false, "kinetic_energy": "O 89%", "motion": "stretches W–O antisymmetrically"}, {"frequency_cm-1": 830, "symmetry": "Bg", "relative_intensity": null, "raman_active": true, "kinetic_energy": "O 88%", "motion": "stretches W–O antisymmetrically"}, {"frequency_cm-1": 830, "symmetry": "Au (∥ b)", "relative_intensity": 100, "raman_active": false, "kinetic_energy": "O 88%", "motion": "stretches W–O antisymmetrically"}, {"frequency_cm-1": 835, "symmetry": "Bu (⊥ b)", "relative_intensity": 97, "raman_active": false, "kinetic_energy": "O 88%", "motion": "stretches W–O antisymmetrically"}, {"frequency_cm-1": 848, "symmetry": "Ag", "relative_intensity": null, "raman_active": true, "kinetic_energy": "O 88%", "motion": "stretches W–O antisymmetrically"}, {"frequency_cm-1": 937, "symmetry": "Bu (⊥ b)", "relative_intensity": 0, "raman_active": false, "kinetic_energy": "O 100%", "motion": "stretches W–O symmetrically"}, {"frequency_cm-1": 938, "symmetry": "Ag", "relative_intensity": null, "raman_active": true, "kinetic_energy": "O 100%", "motion": "stretches W–O symmetrically"}]}, "ground_state": {"method": "r²SCAN", "program": "dft", "energy_above_hull_meV_per_atom": 0, "magnetic_order": "none"}, "notes_on_the_results": {"notes": ["The second strongest line, at 835 cm⁻¹, is 97% as strong as the strongest, so a small error could make them change places.", "The Born charges, as means over directions and each element's atoms, are 1.28 for Rb, 3.16 for W and −1.43 for O. A line's dipole needn't follow from the mean Born charges, since their principal values run from −2.64 to −0.76 for O."]}, "run_times": {"this_property": ["r²SCAN DFPT Γ-point phonons, permittivity and Born charges with their ground state (14 atoms, 36 k-points, further k-points of its own for the field's response): 51 s on 4 vCPUs (Intel Xeon 6975P-C)."]}}